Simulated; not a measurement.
{"formula": "Rb6Co3Cl14", "space_group": "P1", "property": "effective masses", "method": {"name": "r²SCAN+U+rVV10 without spin–orbit coupling or phonons, as the bare bands' conductivity masses, averaged over each edge's carriers at 300 K", "program": "The DFT code and BoltzTraP2 26.3.1"}, "notes": ["A carrier's mass is the harmonic mean over directions.", "The distance to the next band is the least at one k-point, among the states within 0.1 eV of the edge.", "A density-of-states mass is that of one band with both spins which would hold as many carriers.", "The moments are held in their order, which a real crystal may have lost at 300 K. Another order, even of nearly the same energy, can halve or double a heavy mass.", "Values are capped at 50 mₑ. A heavier mass is only rough, and the interpolation's noise can make it far too light.", "These masses can depend strongly on the U, and with the same U two codes differed by a quarter in one of our tests. Real carriers in such a crystal may hop as small polarons, which are left out.", "Coordinates of k are in the reciprocal axes of the conventional cell.", "The remaining notes are on the crystal's structure and ground state.", "In our tests on five chlorides and bromides, the gap in r²SCAN with a U was up to 1.5 eV too narrow.", "r²SCAN+U+rVV10 can choose the wrong magnetic order, or give one to a crystal that really has none.", "With a U, an order of the d orbitals can distort a crystal far more than it really does."], "caution": "Some of these results are doubtful; see the notes after them.", "values": {"electron_mass_mₑ": "over 50", "electron_masses_by_direction_mₑ": {"along a": 24, "at 2° from [011]": "over 50", "at 3° from [01−1]": "over 50"}, "electron_density_of_states_mass_mₑ": 8.4, "effective_density_of_conduction_states_at_300_K_per_cm3": 6.2e+20, "conduction_bottom_at": "zone-boundary point k = (0.5, 0.5, 0.5)", "distance_to_the_next_conduction_band_of_its_spin_eV": 0.36, "distance_to_the_conduction_bottom_of_the_other_spin_eV": 3.43, "hole_mass_mₑ": 17, "hole_masses_by_direction_mₑ": {"along a": 5.6, "at 13° from b": "over 50", "at 13° from the normal to the ab plane": "over 50"}, "hole_density_of_states_mass_mₑ": 9.1, "effective_density_of_valence_states_at_300_K_per_cm3": 6.8e+20, "valence_top_at": "Γ", "distance_to_the_next_valence_band_of_its_spin_eV": 0.0, "distance_to_the_valence_top_of_the_other_spin_eV": 0.29}, "structure": {"cell": {"a": 6.091, "b": 11.355, "c": 11.444, "alpha": 60.49, "beta": 89.45, "gamma": 89.57}, "sites": [["Rb", "1a", 0, 0, 0], ["Rb", "1a", 0.002, 0.484, 0.4109], ["Rb", "1a", 0.0118, 0.8932, 0.5122], ["Rb", "1a", 0.4586, 0.2648, 0.2721], ["Rb", "1a", 0.4619, 0.7576, 0.8718], ["Rb", "1a", 0.464, 0.3599, 0.7804], ["Co", "1a", 0.0294, 0.4606, 0.9767], ["Co", "1a", 0.5525, 0.7914, 0.3059], ["Co", "1a", 0.7221, 0.1262, 0.6412], ["Cl", "1a", 0.1417, 0.5973, 0.7593], ["Cl", "1a", 0.1434, 0.5444, 0.1113], ["Cl", "1a", 0.1469, 0.2428, 0.0551], ["Cl", "1a", 0.192, 0.7914, 0.301], ["Cl", "1a", 0.5023, 0.0531, 0.8446], ["Cl", "1a", 0.5021, 0.3254, 0.5167], ["Cl", "1a", 0.5034, 0.001, 0.5687], ["Cl", "1a", 0.6586, 0.459, 0.9781], ["Cl", "1a", 0.6613, 0.7133, 0.1762], ["Cl", "1a", 0.6621, 0.6658, 0.5123], ["Cl", "1a", 0.6685, 0.9954, 0.2408], ["Cl", "1a", 0.9414, 0.1969, 0.4394], ["Cl", "1a", 0.9418, 0.2527, 0.7115], ["Cl", "1a", 0.943, 0.9298, 0.7664]], "relaxed_in": "r²SCAN+U+rVV10 (U = 2.3 eV on Co)", "starting_structure": "a calculated one from the Alexandria database"}, "ground_state": {"method": "r²SCAN+U+rVV10", "program": "dft", "energy_above_hull_meV_per_atom": 57, "magnetic_order": "ferrimagnetic", "kind_of_order_is_decided_in_this_method": false}, "notes_on_the_results": {"notes": ["Electrons, whose edge lies at the zone-boundary point k = (0.5, 0.5, 0.5): 24.3 mₑ along a, 540 at 2° from [011] and 1500 at 3° from [01−1], with a harmonic mean of 69. Their density-of-states mass, that of one band with both spins which would hold as many carriers as all their valleys do, is 8.44 mₑ. At the edge's own wavevector, the next band of its spin lies 0.43 eV higher. Among the states within 0.1 eV of the edge, that vertical distance falls to about 0.36 eV. The other spin's edge lies about 3.43 eV higher.", "Holes, whose edge lies at Γ: 5.63 mₑ along a, 610 at 13° from b and 780 at 13° from the normal to the ab plane, with a harmonic mean of 16.6. Their density-of-states mass, that of one band with both spins which would hold as many carriers as all their valleys do, is 9.05 mₑ. At the edge's own wavevector, the next band of its spin lies 0.01 eV lower. Among the states within 0.1 eV of the edge, that vertical distance falls to zero. The other spin's edge lies about 0.29 eV lower.", "The gap of these bands, 0.33 eV, is well under HSE06's, 1.16, but HSE06 can overstate the gaps of such compounds, so either may be the nearer.", "The real crystal may be a metal, without these band edges.", "The remaining notes are on the crystal's structure and ground state.", "The crystal's relaxation began in space group P3 with 23 atoms in the primitive cell, and didn't keep that symmetry.", "The magnetic order is undecided, since the lowest states are too close to rank with confidence."], "on_the_method": {"known_error": "We have no test on magnets or on bands as narrow as its electrons' and holes', whose masses depend strongly on the functional and the U, and whose real carriers often hop as small polarons."}}, "run_times": {"this_property": ["r²SCAN+U+rVV10 single point with band energies, 4 runs (23 atoms, 96 k-points, spin-polarised): from 1.8 min (bands at 40 k-points) to 12 min (bands at 320 k-points) on 16 vCPUs (Intel Xeon), summing to 28 min.", "BoltzTraP2, band interpolation and Boltzmann transport (23 atoms, 11 bands, 50 irreducible k-points): 5 s on 4 vCPUs (AMD EPYC).", "Together these used 7.4 vCPU-hours."]}}